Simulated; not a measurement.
{"series": "The ions of BMe(NMe2)ₙ, in the gas", "what_changes": "the number of NMe2 ligands, n", "about": "These values are gathered from the members' own records, and the series may have further members that aren't given here. A pair of members is compared in the methods that have both. The methods disagree on it if two put it in opposite orders, each by more than any stated margin, and it's otherwise too close to tell if one is within that margin. Signs are counted likewise. A percentage is null where the mean size is within the margin. Agreement between methods doesn't show that they're right.", "quantities": [{"quantity": "the vertical ionisation energy, in eV", "methods_and_checks": ["Single points in PySCF, in a triple-zeta basis with diffuse functions (quadruple zeta for CCSD(T)), on ωB97X-D3(BJ) structures, with a shared spin–orbit shift and, unless the value is vertical, zero-point energy. A member may never have been made. The check that follows covers only the members that are marked as within it. On 58 measured vertical ionisation energies of main-group molecules (all closed-shell, and mostly halides, hydrides and organics), ωB97M-V is off by a mean of 0.14 eV (1.3%), which passes the limit of 3% that was set beforehand, as do its trends."], "members": [{"member": "BMe", "note": "It's within the check.", "ωB97M-V": 8.85, "PBE0-D3(BJ)": 8.6, "r²SCAN-D4": 8.42, "B2GP-PLYP-D3(BJ)": 8.67, "CCSD(T)": 8.91}, {"member": "BMe(NMe2)", "ωB97M-V": 6.84, "PBE0-D3(BJ)": 7.05, "r²SCAN-D4": 7.11, "B2GP-PLYP-D3(BJ)": 6.93, "CCSD(T)": 6.97}, {"member": "BMe(NMe2)2", "note": "It's within the check.", "ωB97M-V": 7.72, "PBE0-D3(BJ)": 7.43, "r²SCAN-D4": 7.24, "B2GP-PLYP-D3(BJ)": 7.64, "CCSD(T)": 7.75}], "agreement": {"margin": 0.05, "all methods": {"on_each_member's_sign": {"agree": 3, "disagree": 0}, "on_each_pair's_order": {"agree": 3, "disagree": 0}}, "PBE0-D3(BJ) against ωB97M-V": {"on_each_member's_sign": {"agree": 3, "disagree": 0}, "on_each_pair's_order": {"agree": 3, "disagree": 0}, "mean_difference": -0.11, "mean_absolute_difference_as_percent_of_the_mean_size": 3.2, "mean_absolute_difference_in_changes_between_members_as_percent_of_their_mean_size": 24.9}, "r²SCAN-D4 against ωB97M-V": {"on_each_member's_sign": {"agree": 3, "disagree": 0}, "on_each_pair's_order": {"agree": 3, "disagree": 0}, "mean_difference": -0.213, "mean_absolute_difference_as_percent_of_the_mean_size": 5.0, "mean_absolute_difference_in_changes_between_members_as_percent_of_their_mean_size": 37.3}, "B2GP-PLYP-D3(BJ) against ωB97M-V": {"on_each_member's_sign": {"agree": 3, "disagree": 0}, "on_each_pair's_order": {"agree": 3, "disagree": 0}, "mean_difference": -0.0567, "mean_absolute_difference_as_percent_of_the_mean_size": 1.5, "mean_absolute_difference_in_changes_between_members_as_percent_of_their_mean_size": 13.4}, "CCSD(T) against ωB97M-V": {"on_each_member's_sign": {"agree": 3, "disagree": 0}, "on_each_pair's_order": {"agree": 3, "disagree": 0}, "mean_difference": 0.0733, "mean_absolute_difference_as_percent_of_the_mean_size": 0.9, "mean_absolute_difference_in_changes_between_members_as_percent_of_their_mean_size": 5.0}}}, {"quantity": "the adiabatic ionisation energy, in eV", "methods_and_checks": ["Single points in PySCF, in a triple-zeta basis with diffuse functions (quadruple zeta for CCSD(T)), on ωB97X-D3(BJ) structures, with a shared spin–orbit shift and, unless the value is vertical, zero-point energy. A member may never have been made. Each ion has the lowest form that any start reached. Other isomers weren't searched for, and may lie lower. The check that follows covers only the members that are marked as within it. On 34 measured adiabatic ionisation energies of main-group molecules (mostly small hydrides, halides and alkyls, and none of Ga, In, Sn or Zn), ωB97M-V is off by a mean of 0.16 eV (1.6%), which passes the limit of 3% that was set beforehand, as do its trends."], "members": [{"member": "BMe", "note": "It's within the check.", "ωB97M-V": 8.79, "PBE0-D3(BJ)": 8.53, "r²SCAN-D4": 8.35, "B2GP-PLYP-D3(BJ)": 8.61, "CCSD(T)": 8.87}, {"member": "BMe(NMe2)", "ωB97M-V": 5.53, "PBE0-D3(BJ)": 5.74, "r²SCAN-D4": 5.8, "B2GP-PLYP-D3(BJ)": 5.6, "CCSD(T)": 5.7}, {"member": "BMe(NMe2)2", "ωB97M-V": 7.53, "PBE0-D3(BJ)": 7.36, "r²SCAN-D4": 7.23, "B2GP-PLYP-D3(BJ)": 7.48, "CCSD(T)": 7.59}], "agreement": {"margin": 0.05, "all methods": {"on_each_member's_sign": {"agree": 3, "disagree": 0}, "on_each_pair's_order": {"agree": 3, "disagree": 0}}, "PBE0-D3(BJ) against ωB97M-V": {"on_each_member's_sign": {"agree": 3, "disagree": 0}, "on_each_pair's_order": {"agree": 3, "disagree": 0}, "mean_difference": -0.0733, "mean_absolute_difference_as_percent_of_the_mean_size": 2.9, "mean_absolute_difference_in_changes_between_members_as_percent_of_their_mean_size": 14.4}, "r²SCAN-D4 against ωB97M-V": {"on_each_member's_sign": {"agree": 3, "disagree": 0}, "on_each_pair's_order": {"agree": 3, "disagree": 0}, "mean_difference": -0.157, "mean_absolute_difference_as_percent_of_the_mean_size": 4.6, "mean_absolute_difference_in_changes_between_members_as_percent_of_their_mean_size": 21.8}, "B2GP-PLYP-D3(BJ) against ωB97M-V": {"on_each_member's_sign": {"agree": 3, "disagree": 0}, "on_each_pair's_order": {"agree": 3, "disagree": 0}, "mean_difference": -0.0533, "mean_absolute_difference_as_percent_of_the_mean_size": 1.4, "mean_absolute_difference_in_changes_between_members_as_percent_of_their_mean_size": 7.7}, "CCSD(T) against ωB97M-V": {"on_each_member's_sign": {"agree": 3, "disagree": 0}, "on_each_pair's_order": {"agree": 3, "disagree": 0}, "mean_difference": 0.103, "mean_absolute_difference_as_percent_of_the_mean_size": 1.4, "mean_absolute_difference_in_changes_between_members_as_percent_of_their_mean_size": 3.4}}}, {"quantity": "the peak of the total cross section for ionisation by electrons, in Å²", "methods_and_checks": ["The binary-encounter-Bethe (BEB) model, on PySCF's Hartree–Fock orbitals with its threshold moved to DFT's ionisation energy, or on G₀W₀'s levels from ωB97X-D3(BJ). Both have core potentials beyond Ne. On 13 measured peak cross sections of main-group molecules (etchants, CO2 and halides of Si, Ga, Ge and Sn), BEB on Hartree–Fock's levels is off by a mean of 1.54 Å² (20.6%), and it misses the limits that were set beforehand (20% in values, 50% in their differences, and 85% of those with the right sign). On those 13, BEB on G₀W₀'s levels is off by 22.7%, and misses the limits too. On 7 more (alcohols, oxides of nitrogen and C2H2), which are too few to judge, the two are off by 12.5% and 20.6%, or 16.1% and 19.5% with a rough value for SiMe4."], "members": [{"member": "BMe", "BEB on Hartree–Fock's levels": 5.25, "BEB on G₀W₀'s levels": 5.44}, {"member": "BMe(NMe2)", "BEB on Hartree–Fock's levels": 12.7, "BEB on G₀W₀'s levels": 13.8}, {"member": "BMe(NMe2)2", "BEB on Hartree–Fock's levels": 20.2, "BEB on G₀W₀'s levels": 22.5}], "agreement": {"BEB on G₀W₀'s levels against BEB on Hartree–Fock's levels": {"on_each_member's_sign": {"agree": 3, "disagree": 0}, "on_each_pair's_order": {"agree": 3, "disagree": 0}, "mean_difference": 1.2, "mean_absolute_difference_as_percent_of_the_mean_size": 9.4, "mean_absolute_difference_in_changes_between_members_as_percent_of_their_mean_size": 14.1}}}, {"quantity": "the mean static electronic polarisability, in Å³", "methods_and_checks": ["ωB97M-V without its VV10 term, in PySCF, with all electrons in x2c-TZVPPall and diffuse functions. The polarisability is the electronic part alone, from the dipole in small static fields. The check that follows covers only the members that are marked as within it. On 16 measured polarisabilities (of hydrides, halides, three metallocenes and OsO4), ωB97M-V is off by a mean of 0.31 Å³ (3.6%), which passes the limit of 6% that was set beforehand, as do its trends."], "members": [{"member": "BMe", "ωB97M-V": 5.38}, {"member": "BMe(NMe2)", "ωB97M-V": 10.2}, {"member": "BMe(NMe2)2", "ωB97M-V": 14.5}]}]}